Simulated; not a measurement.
{"formula": "Rb3Mn2Br2Cl5", "space_group": "I4/mmm", "property": "refractive index and optical absorption", "method": {"name": "r²SCAN+U+rVV10 by independent particles, moved to HSE06's gap, without excitons, local fields, phonons or spin–orbit coupling", "program": "dft", "known_error": "We have no test on magnets, and in our tests on 54 other crystals with direct gaps over 1.2 eV, it missed the refractive index measured below the gap by 3% on average."}, "notes": ["In a magnet one shift for all transitions is crude, and those within an ion's own shell, which colour many such crystals, are missing.", "The onsets share the error of HSE06's gap. We have no test on such salts of divalent manganese, and in our tests on ten ionic halides without moments, to which it gave 4 to 6 eV, HSE06 was 1.1 to 2.6 eV narrower than the measured band gap.", "The remaining notes are on the crystal's structure and ground state.", "In our tests on five chlorides and bromides, the gap in r²SCAN with a U was up to 1.5 eV too narrow.", "r²SCAN+U+rVV10 can choose the wrong magnetic order, or give one to a crystal that really has none."], "structure": {"cell": {"a": 5.044, "c": 26.771}, "sites": [["Rb", "2a", 0, 0, 0], ["Rb", "4e", 0, 0, 0.1779], ["Mn", "4e", 0, 0, 0.4046], ["Br", "4e", 0, 0, 0.3052], ["Cl", "2b", 0, 0, 0.5], ["Cl", "8g", 0, 0.5, 0.0921]], "relaxed_in": "r²SCAN+U+rVV10 (U = 1.7 eV on Mn)", "starting_structure": "a calculated one from the Alexandria database"}, "values": {"refractive_index_at_long_wavelengths": 1.73, "electronic_permittivity": 3.0, "refractive_index_at_589_nm": 1.76, "refractive_index_at_589_nm_by_polarisation": {"across c": 1.76, "along c": 1.77}, "birefringence_at_long_wavelengths": 0.01, "birefringence_at_589_nm": 0.012, "abbe_number": 37, "onset_of_direct_absorption_at_1_per_μm_eV": 5.44, "onset_above_band_gap_eV": 0.22, "onset_of_direct_absorption_at_10_per_μm_eV": 5.76, "direct_absorption_at_589_nm_per_μm": 0, "efficiency_of_an_ideal_solar_cell_0.5_μm_thick_by_direct_absorption_percent": 0.0}, "ground_state": {"method": "r²SCAN+U+rVV10", "program": "dft", "energy_above_hull_meV_per_atom": 0, "magnetic_order": "antiferromagnetic"}, "notes_on_the_results": {"notes": ["Every transition is moved up by 0.75 eV, which makes the least direct gap 5.41 eV, as in HSE06. The band gap in HSE06 is 5.22 eV, and without phonons nothing is absorbed between the two.", "The transition across r²SCAN+U+rVV10's least direct gap is weak: its Kane energy 2|p|²/m is 0.20 eV, as a mean over polarisations (0.01 across c and 0.58 along c). That is summed over the 2 transitions within about 0.03 eV of the lowest. The first transition at that point whose mean Kane energy is 1 eV or more lies 0.98 eV higher.", "The polarisations' onsets lie close together: their spread, from where one reaches 1 per μm to where all do, is 0.06 eV.", "Up to 12 eV, the mean ε₂, smoothed by 0.1 eV, has peaks of 2.7 at 6.8 eV, 3.6 at 8.5 eV and 4.1 at 9.9 eV."]}, "run_times": {"this_property": ["HSE06 single point with band energies (24 atoms, 15 k-points, bands at 8 k-points, spin-polarised): 89 s on 32 vCPUs (Intel Xeon).", "r²SCAN+U+rVV10 single point with independent-particle optics (24 atoms, 64 k-points, 32-point k-mesh for the optics, 247 bands, k·p interpolation between the k-points, spin-polarised): 2.8 min on 16 vCPUs (Intel Xeon).", "r²SCAN+U+rVV10 single point with independent-particle optics (24 atoms, 64 k-points, 1 k-point for the optics, 87 empty bands, spin-polarised): 65 s on 16 vCPUs (Intel Xeon).", "Together these used 1.8 vCPU-hours."]}}